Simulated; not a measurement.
{"formula": "Zr4GeTe5", "space_group": "C2/m", "property": "electric field gradients and quadrupole couplings", "method": {"name": "r²SCAN+rVV10", "program": "dft", "known_error": "In our tests on 74 crystals, 83 quadrupole couplings of various elements lay typically 10% from the measured ones, and within 25% four times in five, though small ones can be far off."}, "notes": ["The gradients are for atoms at rest. Vzz is the tensor's principal value of largest size. A coupling is the size of eQVzz/h, for the isotope's tabulated quadrupole moment Q (Stone, IAEA, INDC(NDS)-0833, 2021). A site's number counts its element's sites in the structure's order.", "Spin–orbit coupling is left out, which can move the gradients at and beside Te. In our tests it moved some heavy elements' by next to nothing, and Bi's in Bi₂Se₃ by over half."], "caution": "Some of these results are doubtful; see the notes after them.", "values": {"sites": {"Zr1": {"Vzz_1e21_V_per_m2": -3.36, "asymmetry": 0.36, "isotope": "91Zr", "quadrupole_coupling_size_MHz": 14.3, "highest_NQR_line_MHz": 4.19}, "Zr2": {"Vzz_1e21_V_per_m2": -1.39, "asymmetry": 0.38, "isotope": "91Zr", "quadrupole_coupling_size_MHz": 5.93, "highest_NQR_line_MHz": 1.73}, "Ge": {"Vzz_1e21_V_per_m2": -0.93, "asymmetry": 0.53, "Vzz_axis": "towards a neighbouring Zr", "isotope": "73Ge", "quadrupole_coupling_size_MHz": 4.41, "highest_NQR_line_MHz": 0.718}, "Te1": {"Vzz_1e21_V_per_m2": -17.6, "asymmetry": 0.14}, "Te2": {"Vzz_1e21_V_per_m2": 5.45, "asymmetry": 0.21}, "Te3": {"Vzz_1e21_V_per_m2": -3.05, "asymmetry": 0.04}}}, "structure": {"cell": {"a": 17.497, "b": 3.933, "c": 8.132, "beta": 101.98}, "sites": [["Zr", "4i", 0.157, 0, 0.0727], ["Zr", "4i", 0.5004, 0, 0.228], ["Ge", "2a", 0, 0, 0], ["Te", "2c", 0, 0, 0.5], ["Te", "4i", 0.33, 0, 0.1872], ["Te", "4i", 0.3329, 0, 0.6638]], "relaxed_in": "r²SCAN+rVV10", "starting_structure": "a calculated one from the Alexandria database"}, "ground_state": {"method": "r²SCAN+rVV10", "program": "dft", "energy_above_hull_meV_per_atom": 30, "magnetic_order": "none"}, "notes_on_the_results": {"notes": ["At Ge, a coarser mesh of k-points changes the gradient by 10%.", "By Löwdin's projections, Ge's p orbital along the axis of Vzz holds 1.12 electrons, and the two across it 1.11 each on average. These counts move charge from anions to cations, so they compare only between sites with like neighbours, and to about 0.03 electron. In our tests an imbalance of under 0.2 electron followed the gradient poorly.", "At Zr1, Zr2, Te1, Te2 and Te3, a coarser mesh of k-points may change the gradient by up to a quarter, or by 0.04 × 10²¹ V/m² where it is small."]}, "run_times": {"this_property": ["r²SCAN+rVV10 single point with electric field gradients, 2 runs (10 atoms): 26 s (756 k-points) and 47 s (1,536 k-points) on 16 vCPUs (AMD EPYC).", "r²SCAN+rVV10 single point (10 atoms, 405 k-points): 24 s on 16 vCPUs (AMD EPYC).", "Together these used 26 vCPU-minutes."]}}